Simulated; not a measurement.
{"formula": "SrCu2S2", "space_group": "Pnma", "property": "surface energy and band edges", "of": {"face": "(1 0 0)", "terminations": ["S, with 2 Sr at 0.74 Å beneath it as cut", "Cu, with Cu at 0.20 Å and S at 0.52 Å beneath it as cut"]}, "method": {"name": "r²SCAN on a slab, with HSE06 for the band edges that are marked so", "program": "our DFT code", "known_error": "In our tests on ten faces, ionisation energies were on average 0.4 eV off in HSE06 and 0.8 in r²SCAN, and up to 1.1 and 1.7 too low (MgO), and seven faces' affinities 0.3 and 0.4 eV off on average, and up to 0.9 and 1.2; the surface energy is untested."}, "notes": ["The band edges are the crystal's own, and leave out the face's states in the gap, which either side may hold.", "The cut breaks 10.2 Cu–S (2.33 to 2.44 Å) and 10.2 Sr–S (3.16 to 3.20 Å) bonds per nm², for the two new faces together.", "The slab's two sides differ, so its energy and stress are their means, and any pair of numbers is in the order of the terminations.", "The slab is bare and stoichiometric. A learned potential (PET-OMat) chose its cut and starting positions, from which r²SCAN relaxed it, with its middle held. A reconstruction may have been missed.", "The remaining notes are on the crystal's structure and ground state.", "r²SCAN puts Cu's and Ag's filled d levels too high, so such a compound's gap is typically 0.6 to 1.1 eV too narrow, and can close."], "values": {"mean_surface_energy_J_per_m2": 0.77, "ionisation_energy_eV": [3.59, 4.81], "electron_affinity_eV": [2.4, 3.62], "ionisation_energy_hse06_eV": [4.16, 5.32], "electron_affinity_hse06_eV": [2.18, 3.33], "filled_surface_states_above_valence_top_eV": 0.66, "mean_tensile_surface_stress_averaged_over_directions_N_per_m": -0.1, "outer_atoms_move_out_from_slab_middle_A": [{"S": -0.03}, {"Cu": -0.22}]}, "structure": {"cell": {"a": 9.212, "b": 3.893, "c": 10.034}, "sites": [["Sr", "4c", 0.249, 0.25, 0.1843], ["Cu", "4c", 0.0536, 0.25, 0.9005], ["Cu", "4c", 0.0757, 0.25, 0.4557], ["S", "4c", 0.3298, 0.25, 0.4692], ["S", "4c", 0.4812, 0.25, 0.8228]], "relaxed_in": "r²SCAN", "starting_structure": "a calculated one from the Open Quantum Materials Database", "slab": {"atoms": 60, "thickness_A": 27.6, "surface_cell": {"a": 3.89, "b": 10.03, "gamma": 90.0}}}, "ground_state": {"method": "r²SCAN", "program": "our DFT code", "energy_above_hull_meV_per_atom": 12, "magnetic_order": "none"}, "notes_on_the_results": {"notes": ["Another cut of this face gives 0.81 J/m².", "The remaining notes are on the crystal's structure and ground state.", "An estimate puts this formula's other structure higher. It rests on a stored DFT result in VASP's r²SCAN+rVV10, shifted by a fit to the scale of our DFT code's r²SCAN. Only the shift depends on a structure that a learned potential relaxed."]}, "run_times": {"this_property": ["The learned potential PET-OMat, first guess at the structure, which DFT may not use (20 atoms): 8 s on 4 vCPUs (AMD EPYC).", "The learned potential PET-OMat, screening and relaxations of candidate slabs, 3 runs (at most 128 atoms): from 97 s (1 face) to 13 min (14 faces) on 16 vCPUs (AMD EPYC), summing to 17 min.", "Our DFT code, r²SCAN relaxation in a fixed cell, 10 runs (cell with vacuum): from 24 s to 1.9 min (both of those: 40 atoms, 10 k-points, 5 steps) on 16 vCPUs, summing to 11 min.", "Our DFT code, r²SCAN single point, 14 runs (cell with vacuum): from 19 s (80 atoms, 2 k-points) to 93 s (60 atoms, 12 k-points) on 16 vCPUs, summing to 10 min.", "Our DFT code, r²SCAN single point, 6 runs: from 13 s (20 atoms, 36 k-points) to 56 s (40 atoms, 10 k-points, cell with vacuum) on 4 vCPUs, summing to 3.5 min.", "Our DFT code, r²SCAN single point with band energies, 5 runs (cell with vacuum): from 2.0 min (60 atoms, 32 k-points, bands at 21 k-points) to 2.8 min (120 atoms, 4 k-points, bands at 12 k-points) on 16 vCPUs (AMD EPYC), summing to 12 min.", "Our DFT code, r²SCAN single point with band energies, 2 runs (20 atoms, bands at 1 k-point): 12 s (24 k-points) and 17 s (63 k-points) on 4 vCPUs (AMD EPYC).", "Our DFT code, HSE06 single point, 6 runs: from 35 s (20 atoms, 63 k-points) to 2.5 min (80 atoms, 2 k-points, cell with vacuum) on 16 vCPUs (AMD EPYC), summing to 12 min.", "Together these used 17 vCPU-hours.", "These runs were for 5 cuts of its faces together."]}}